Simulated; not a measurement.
{"formula": "NbNiB3", "space_group": "Cmcm", "property": "magnetic ground state among collinear orders", "method": {"name": "r²SCAN", "program": "dft", "known_error": "On metals of V to Ni other than oxides and halides in our tests, it told rightly whether a magnet has a net moment or is an antiferromagnet in 82 of 96, made strong magnets' net moments 14% too large on average, and gave moments to 13 of 22 that have no magnetic order. Its competing phases and elements may have used any of our builds. Put on one zero, their energies agreed within 0.13 meV per atom in nine of ten, but about one magnetic run in fifty ended in another state."}, "notes": ["The moments are spins alone, and a site's is that within a sphere whose radius is about 0.4 of its atom's shortest bond.", "Moments that are too large can reverse the polarisation's sign, as they do in iron.", "In our tests r²SCAN made most magnetic metals' net moments too large, a few by over half. A weak moment can be several times too large, and even a large one may not be real."], "caution": "Some of these results are doubtful; see the notes after them.", "structure": {"cell": {"a": 3.225, "b": 17.903, "c": 3.054}, "sites": [["Nb", "4c", 0, 0.0756, 0.25], ["Ni", "4c", 0, 0.7934, 0.25], ["B", "4c", 0, 0.3717, 0.25], ["B", "4c", 0, 0.4749, 0.25], ["B", "4c", 0, 0.6788, 0.25]], "relaxed_in": "r²SCAN", "starting_structure": "a calculated one from the Open Quantum Materials Database"}, "values": {"magnetic_order": "ferromagnetic", "kind_of_order_is_decided_in_this_method": false, "net_moment_μB_per_formula_unit": 0.19, "magnetisation_T": 0.049, "site_moments_μB": {"Ni": 0.14}, "spin_polarisation_at_fermi_level_percent": -50, "list_of_orders": [{"order": "parallel spins", "energy_meV_per_magnetic_atom": 0}, {"order": "no moments", "energy_meV_per_magnetic_atom": 2.5}]}, "ground_state": {"method": "r²SCAN", "program": "dft", "energy_above_hull_meV_per_atom": 41}, "notes_on_the_results": {"notes": ["By their coarse meshes of k-points, the list's energies can be several meV off.", "The polarisation is averaged over about 0.1 eV, and is negative since it favours the minority spin.", "The magnetic order is undecided, since the lowest states are too close to rank with confidence. The values are for one of them. DFT often gives a metal weak moments that the real one lacks, so this one's may not be real.", "No state is clearly lower than this one, of those found from seven collinear starts. The list's distances and energies, per Ni, are from rougher runs with fewer k-points, on the structure relaxed from parallel spins. With the full k-points, and relaxed only where that promised a gain, the best other state lies 2.6 meV per Ni higher. One rougher run, whose opposed spins are slight within the atomic spheres, ended 0.5 meV per Ni above parallel spins, and isn't counted among the other states."]}}